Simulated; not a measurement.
{"material": "amorphous SiO₂/largely crystalline HfO₂ with an oxide layer of 50% Ga and 50% In", "family": "dipole layers between amorphous silica and largely crystalline hafnia", "design": {"dopant": "Ga", "codopant": "In", "share": 50}, "added_cations_1e14_per_cm2": {"Ga": 3.63, "In": 3.63}, "method": "Learned potentials made this structure. NEP89 quenched the two films, and PET-MAD relaxed them, and then, with every mass set to 25 u, melted the middle of the stack at 5000 K, held it at 3200 K for 4.5 ps, cooled it to 1400 K in 9 ps and then to 100 K, and relaxed it. r²SCAN at 500 eV (PAW, Γ point, dipole correction) then relaxed it for up to 12 steps, towards 0.12 eV/Å. Atoms tagged 0 stayed where the potentials put them, and those tagged 2 moved as one body. The undoped stacks' and crystalline oxides' values were calculated beforehand in the DFT code, with the same PAW files. A threshold shift is the vacuum step of a blank, which is the same stack with a layer of HfO₂, less this stack's.", "check_against_measurements": "This method missed its check: for six elements, differences between mean shifts were 0.32 V off, where 0.25 was allowed and predicting no change gives 0.44. That supports a large change's direction, and not its size. The other quantities are unchecked. No measured shift was compared for Ga. No measured shift was compared for In.", "limits": "There is no silicon channel, gate metal or fixed charge, and the layer was put at the interface by hand. The potentials have no explicit long-range electrostatics. PET-MAD's energies favour large dipoles more than r²SCAN's do, so it probably exaggerates differences between layers. The slab's free faces can set its gap. The melt's height is fixed by an assumed volume for each oxide, which the added thickness mostly repeats.", "note": "This is one small glass. Its step scatters from glass to glass by 0.6 to 1.2 V, depending on the layer, so only the mean of many is a prediction. A state's shares are as the DFT code divides it among the atoms, and another division would give other shares.", "zero_of_the_shifts": "The blank only adds HfO₂ to HfO₂, which should shift nothing, yet its vacuum step lies 0.26 ± 0.05 V from that of the stack with no layer, for an unknown cause. So the zero of these shifts is unsure by about that much, and those from the blank were mostly more negative than the measured ones. This layer's mean shift is negative from the blank and positive from the stack with no layer, so the calculation doesn't show which way it moves a threshold.", "threshold_shift_of_all_cells_V": {"mean": -0.091, "standard_error": 0.069, "cells": 128, "mean_from_the_stack_with_no_layer": 0.173}, "r2SCAN": {"vacuum_step_hafnia_less_silica_eV": -1.676, "slab_gap_eV": 3.113, "highest_filled_state_shares": {"O": 0.94, "Si": 0.0, "Hf": 0.03, "Ga": 0.0, "In": 0.02}, "lowest_empty_state_shares": {"O": 0.54, "Si": 0.02, "Hf": 0.04, "Ga": 0.05, "In": 0.35}, "threshold_shift_V": 0.016, "largest_force_left_eV_per_angstrom": 0.221, "dopants": {"Ga": {"effective_coordination_number": 3.85, "oxygen_bond_angstrom": 1.844, "share_of_its_oxygens_on_Si": 0.46, "share_of_its_oxygens_on_Hf": 0.38}, "In": {"effective_coordination_number": 4.9, "oxygen_bond_angstrom": 2.15, "share_of_its_oxygens_on_Si": 0.33, "share_of_its_oxygens_on_Hf": 0.61}}, "Si_O_Si_bridges": 41, "oxygens_on_one_Si": 14, "O_O_bonds": 0}, "structure_from_the_learned_potentials": {"cell_angstrom": [10.5, 10.5, 29.0], "elements": "O O O O O O Si O O O O Si O Si O O O O O O Si Si O O O Si O O Si Si O O Si O O O Si Si O O O Si O Si O Si O O O O O Si Si Si O O Si Si O Si O Si O Si O O O Si O O O Si O Hf Hf O O Hf O Hf Hf O O Hf O O Hf O O O O O Hf Hf Hf O O O O O O Hf O Hf O O O Hf O Hf O Hf Hf Hf O O Hf O O O O O O Hf O O O O O O O O Hf O O O Hf Hf O O Hf Hf O O O O O O Ga O O In O Ga Ga O In O O In In O Ga O", "tags": "01110010100100101010101110010100001011001011010001100111001001001101110112221122112222222111111122212222122211122111112121111222112112212122211111111111111111111111", "positions_angstrom": [[5.513, 0.102, 5.716], [9.735, 0.741, 10.09], [0.911, 6.297, 14.681], [6.198, 6.818, 10.52], [1.048, 9.253, 6.48], [4.401, 6.578, 8.605], [4.315, 3.676, 9.851], [0.268, 1.223, 5.675], [4.403, 3.063, 13.615], [9.171, 1.807, 7.662], [7.974, 6.078, 5.547], [4.464, 1.941, 12.417], [6.774, 4.021, 6.526], [9.333, 6.546, 8.289], [8.234, 0.351, 12.229], [2.059, 8.61, 8.794], [9.545, 8.91, 11.215], [5.366, 3.629, 8.607], [9.54, 6.65, 9.908], [2.837, 3.448, 9.167], [5.146, 7.625, 9.568], [8.251, 4.642, 6.326], [4.452, 4.973, 10.828], [9.886, 6.746, 12.625], [6.595, 4.6, 12.298], [6.03, 10.327, 8.731], [4.247, 4.987, 6.563], [6.495, 0.293, 10.189], [10.263, 1.562, 8.814], [2.41, 8.596, 10.344], [8.074, 7.434, 7.734], [4.642, 2.486, 6.308], [9.298, 1.867, 6.041], [9.106, 3.44, 5.604], [0.418, 0.312, 12.49], [2.879, 0.58, 6.215], [6.685, 0.104, 11.785], [4.796, 5.851, 16.284], [4.71, 0.629, 8.19], [7.489, 8.835, 5.62], [1.347, 4.759, 11.057], [4.408, 0.924, 6.6], [1.332, 7.629, 11.092], [1.874, 0.761, 11.86], [7.22, 0.104, 7.677], [5.642, 5.751, 11.672], [5.75, 8.758, 8.493], [9.016, 5.047, 7.715], [2.831, 7.26, 6.659], [1.659, 2.203, 11.218], [2.236, 10.119, 10.809], [1.318, 0.357, 6.596], [1.547, 7.996, 7.386], [1.512, 3.433, 10.163], [4.489, 2.478, 16.34], [4.592, 4.933, 17.658], [7.268, 7.373, 6.301], [4.265, 6.544, 6.983], [9.522, 4.013, 15.694], [5.257, 3.793, 6.994], [1.049, 0.831, 8.133], [9.032, 2.985, 14.499], [5.643, 7.14, 6.34], [7.098, 10.354, 6.065], [4.49, 2.43, 10.892], [3.967, 8.21, 10.542], [0.276, 7.023, 7.669], [9.634, 10.489, 11.509], [9.451, 1.458, 14.992], [0.222, 3.052, 9.276], [8.124, 0.929, 5.403], [10.206, 7.44, 11.165], [2.119, 9.725, 19.954], [0.446, 1.778, 23.166], [0.447, 7.033, 23.164], [5.699, 2.932, 23.588], [9.098, 7.013, 16.397], [3.859, 0.567, 19.474], [9.2, 8.183, 23.589], [9.198, 9.618, 22.06], [0.37, 0.903, 19.39], [0.386, 9.968, 17.909], [2.192, 8.181, 23.59], [7.446, 7.035, 23.169], [7.446, 0.529, 21.58], [3.946, 0.529, 21.578], [2.197, 4.368, 22.067], [5.697, 8.183, 23.597], [9.197, 5.741, 23.538], [5.696, 4.454, 19.969], [5.832, 9.838, 19.901], [0.162, 7.584, 18.795], [9.19, 8.482, 17.688], [5.263, 8.442, 13.773], [7.527, 0.668, 19.349], [2.113, 1.101, 15.315], [7.45, 3.255, 21.773], [3.947, 5.78, 21.582], [0.45, 5.772, 21.585], [9.125, 9.952, 19.849], [0.448, 3.246, 21.775], [3.946, 7.031, 23.169], [5.694, 0.491, 23.534], [2.196, 9.616, 22.059], [7.46, 1.86, 17.317], [0.447, 8.496, 21.766], [2.199, 5.739, 23.539], [5.698, 4.372, 22.063], [2.262, 1.657, 19.266], [5.836, 8.497, 18.228], [3.204, 0.965, 12.777], [5.696, 9.62, 22.065], [9.2, 4.37, 22.066], [7.308, 5.718, 19.47], [5.799, 4.913, 15.447], [3.313, 6.051, 15.708], [0.63, 5.739, 19.412], [7.715, 7.496, 18.677], [2.195, 2.928, 23.596], [7.447, 9.811, 17.709], [3.947, 3.254, 21.778], [1.797, 3.828, 14.712], [6.334, 9.61, 14.956], [3.969, 5.555, 19.506], [5.42, 6.993, 19.468], [9.196, 0.488, 23.533], [3.948, 8.503, 21.78], [0.446, 0.522, 21.581], [5.485, 1.778, 19.077], [9.098, 2.016, 19.515], [7.446, 5.782, 21.585], [0.151, 1.857, 17.463], [0.47, 0.488, 16.045], [9.197, 2.931, 23.593], [5.695, 5.741, 23.537], [3.938, 9.498, 18.088], [7.447, 1.785, 23.162], [2.007, 8.619, 18.225], [7.446, 8.503, 21.778], [2.195, 0.486, 23.531], [3.946, 1.781, 23.163], [5.796, 3.121, 17.613], [9.24, 4.965, 19.852], [2.555, 6.808, 18.799], [7.405, 2.787, 14.528], [9.438, 9.497, 15.662], [6.072, 9.182, 12.157], [5.87, 1.203, 12.643], [6.114, 3.959, 13.934], [3.34, 8.563, 13.95], [9.675, 3.497, 13.137], [9.198, 3.367, 17.784], [5.409, 7.329, 16.596], [3.148, 2.584, 15.11], [2.432, 7.492, 15.061], [7.4, 4.452, 17.93], [0.703, 4.828, 12.961], [0.509, 4.76, 17.688], [2.225, 4.576, 19.996], [9.742, 7.628, 14.605], [7.613, 0.469, 15.672], [5.216, 6.612, 12.983], [0.767, 4.781, 15.9], [1.582, 8.607, 16.233]]}, "structure_after_r2SCAN": {"cell_angstrom": [10.5, 10.5, 29.0], "elements": "O O O O O O Si O O O O Si O Si O O O O O O Si Si O O O Si O O Si Si O O Si O O O Si Si O O O Si O Si O Si O O O O O Si Si Si O O Si Si O Si O Si O Si O O O Si O O O Si O Hf Hf O O Hf O Hf Hf O O Hf O O Hf O O O O O Hf Hf Hf O O O O O O Hf O Hf O O O Hf O Hf O Hf Hf Hf O O Hf O O O O O O Hf O O O O O O O O Hf O O O Hf Hf O O Hf Hf O O O O O O Ga O O In O Ga Ga O In O O In In O Ga O", "tags": "01110010100100101010101110010100001011001011010001100111001001001101110112221122112222222111111122212222122211122111112121111222112112212122211111111111111111111111", "positions_angstrom": [[5.513, 0.102, 5.716], [9.739, 0.764, 10.092], [0.913, 6.152, 14.414], [6.182, 6.84, 10.492], [1.048, 9.253, 6.48], [4.401, 6.578, 8.605], [4.318, 3.653, 9.841], [0.268, 1.223, 5.675], [4.436, 2.996, 13.491], [9.171, 1.807, 7.662], [7.974, 6.078, 5.547], [4.464, 1.844, 12.333], [6.774, 4.021, 6.526], [9.333, 6.546, 8.289], [8.242, 0.419, 12.218], [2.059, 8.61, 8.794], [9.517, 8.952, 11.19], [5.366, 3.629, 8.607], [9.528, 6.677, 9.889], [2.837, 3.448, 9.167], [5.128, 7.647, 9.554], [8.251, 4.642, 6.326], [4.446, 4.945, 10.823], [9.808, 6.735, 12.521], [6.682, 4.572, 12.107], [6.03, 10.327, 8.731], [4.247, 4.987, 6.563], [6.46, 0.118, 10.247], [10.263, 1.562, 8.814], [2.403, 8.643, 10.34], [8.074, 7.434, 7.734], [4.642, 2.486, 6.308], [9.298, 1.867, 6.041], [9.106, 3.44, 5.604], [0.426, 0.325, 12.475], [2.879, 0.58, 6.215], [6.727, -0.044, 11.836], [4.799, 5.741, 15.862], [4.71, 0.629, 8.19], [7.489, 8.835, 5.62], [1.356, 4.846, 10.895], [4.408, 0.924, 6.6], [1.312, 7.709, 11.116], [1.844, 0.804, 11.795], [7.22, 0.104, 7.677], [5.669, 5.736, 11.609], [5.75, 8.758, 8.493], [9.016, 5.047, 7.715], [2.831, 7.26, 6.659], [1.624, 2.278, 11.22], [2.197, 10.189, 10.715], [1.318, 0.357, 6.596], [1.547, 7.996, 7.386], [1.498, 3.464, 10.102], [4.441, 2.416, 16.279], [4.537, 4.972, 17.287], [7.268, 7.373, 6.301], [4.265, 6.544, 6.983], [9.499, 4.022, 15.319], [5.257, 3.793, 6.994], [1.049, 0.831, 8.133], [9.009, 2.959, 14.16], [5.643, 7.14, 6.34], [7.098, 10.354, 6.065], [4.539, 2.366, 10.825], [3.968, 8.265, 10.541], [0.276, 7.023, 7.669], [9.629, 10.523, 11.506], [9.447, 1.463, 14.667], [0.216, 3.061, 9.23], [8.124, 0.929, 5.403], [10.182, 7.488, 11.126], [2.222, 9.773, 19.524], [0.495, 1.858, 22.73], [0.496, 7.112, 22.728], [5.748, 3.011, 23.152], [9.073, 7.041, 16.223], [3.908, 0.634, 19.018], [9.249, 8.262, 23.153], [9.246, 9.698, 21.624], [0.416, 0.981, 18.994], [0.475, 10.036, 17.507], [2.24, 8.26, 23.154], [7.495, 7.114, 22.733], [7.495, 0.608, 21.144], [3.995, 0.608, 21.142], [2.246, 4.447, 21.632], [5.746, 8.262, 23.161], [9.246, 5.82, 23.102], [5.725, 4.568, 19.518], [5.863, 9.876, 19.412], [0.23, 7.7, 18.502], [9.258, 8.6, 17.419], [5.332, 8.283, 13.947], [7.561, 0.796, 18.993], [2.24, 0.929, 15.186], [7.499, 3.334, 21.337], [3.996, 5.86, 21.146], [0.499, 5.851, 21.149], [9.213, 10.024, 19.45], [0.497, 3.325, 21.339], [3.995, 7.11, 22.733], [5.743, 0.57, 23.098], [2.244, 9.695, 21.623], [7.462, 2.012, 17.036], [0.495, 8.575, 21.33], [2.248, 5.818, 23.103], [5.747, 4.451, 21.627], [2.306, 1.726, 18.881], [5.902, 8.702, 17.614], [3.17, 0.942, 12.705], [5.745, 9.699, 21.629], [9.249, 4.449, 21.631], [7.325, 5.884, 19.038], [5.868, 4.706, 15.258], [3.348, 5.838, 15.203], [0.668, 5.826, 19.002], [7.702, 7.692, 18.324], [2.244, 3.007, 23.16], [7.604, 9.996, 17.378], [3.996, 3.333, 21.342], [1.76, 3.593, 14.457], [6.144, 9.621, 15.292], [4.0, 5.72, 19.079], [5.405, 7.12, 18.814], [9.244, 0.568, 23.097], [3.996, 8.582, 21.344], [0.495, 0.601, 21.145], [5.581, 1.862, 18.865], [9.158, 2.106, 19.186], [7.494, 5.861, 21.149], [0.135, 1.924, 17.084], [0.451, 0.541, 15.682], [9.246, 3.01, 23.157], [5.744, 5.82, 23.101], [3.966, 9.578, 17.594], [7.496, 1.864, 22.726], [2.067, 8.682, 17.774], [7.495, 8.582, 21.342], [2.244, 0.565, 23.095], [3.994, 1.86, 22.728], [5.804, 3.242, 17.405], [9.26, 5.059, 19.428], [2.554, 6.845, 18.261], [7.399, 2.665, 14.225], [9.435, 9.514, 15.349], [6.406, 9.023, 12.439], [5.79, 0.997, 12.637], [6.136, 3.876, 13.684], [3.433, 8.492, 13.774], [9.618, 3.431, 12.77], [9.185, 3.462, 17.459], [5.397, 7.266, 15.98], [3.178, 2.471, 14.973], [2.44, 7.326, 14.714], [7.415, 4.611, 17.54], [0.61, 4.794, 12.739], [0.506, 4.756, 17.346], [2.27, 4.694, 19.582], [9.803, 7.592, 14.464], [7.573, 0.571, 15.404], [5.283, 6.509, 12.981], [0.807, 4.633, 15.595], [1.503, 8.417, 15.838]]}, "run_times": ["melt and quench of 2 cells with the learned potential PET-MAD, 64 runs (164 atoms): 2,065 to 4,685 s each on 4 vCPUs (AMD EPYC, Intel Xeon).", "r²SCAN relaxation, 128 runs (164 atoms): 97 to 764 s each on 16 vCPUs (AMD EPYC, Intel Xeon).", "HSE06 single point, 4 runs (164 atoms): 404 to 773 s each on 16 vCPUs (AMD EPYC, Intel Xeon)."]}